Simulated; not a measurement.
{"property": "core-level binding energies and their shifts (XPS)", "surface": "bare Cu(111)", "species": "As(NMe2)3 (tris(dimethylamino)arsine), adsorbed whole. Its As is bonded to 1 Cu of the surface; 1 of its N is bonded to 1 Cu of the surface.", "structure_from": "r²SCAN+rVV10 in our DFT code relaxed it, after a search with a learned potential. It's the lowest structure found in which the adsorbate stays whole, and its reactions, which may lead lower, weren't searched for. In that functional it lies at -1.62 eV from the clean slab and the free adsorbate.", "series": ["Core levels after adsorption of compounds of As on bare Cu(111), changing the ligands", "Core levels after adsorption of the compounds M(NMe2)3 on bare Cu(111), changing the central atom M", "Core levels after adsorption of As(NMe2)3 on the metals, nitrides and oxides that meet in selective deposition, changing the surface"], "slab": "The slab was cut from the bulk crystal, with 4 atomic layers. The lowest 2 are held at the bulk's places. Here its cell has 64 Cu, As, 6 C, 3 N and 18 H in all, on 0.88 nm², which makes 1.14 of the added species per nm².", "definition": "A binding energy is the energy that takes one electron out of that atom's core shell, with the other electrons relaxed and the nuclei held, as in the main line of an X-ray photoelectron spectrum (XPS). It counts from the Fermi level. For a shift from a gas, the clean face's work function is added. A shift is this line less the other, so that a positive one is a higher binding energy. Its initial-state part is the change in the depth of the shell's Kohn–Sham level without a hole, and its final-state part is the rest, which is negative where the hole is better screened. Satellites, multiplets and vibrations are left out.", "method": "Plane-wave PAW DFT in VASP 6.6.1, in r²SCAN, RPBE and PBEsol, all on that one structure, with a cutoff of 450 eV, real-space projectors, Gaussian smearing of 0.15 eV, a shifted 4×4 mesh, and the Coulomb kernel cut off across the vacuum. The PAW files are Cu, As_GW, C, N_GW and H. Each energy is the difference of two self-consistent total energies, with and without the hole (ΔSCF). The hole is spherical and has no spin, and the rest of the core is frozen. The runs have no spin. The electron goes to the Fermi level. Our own classical correction, for a charge and its mirror image with the calculated dipole, takes out the repulsion of the hole's periodic images. Charges are Bader's, from critic2, and count the hole's own. They're only a rough guide to a shift, since a hole makes its atom's basin swell, and the border between two atoms of one element moves easily. So a species' gain of Bader electrons overstates what the hole draws from the slab, most of all where its atom is bonded to the surface. A bond here is a distance within about 0.4 Å of the sum of two covalent radii.", "scale": "The calculation gives only differences, so each functional is made to match one measured line of each element, which no shift depends on: As 3d5/2 at 41.7 eV from the Fermi level in arsenic (as given by the X-Ray Data Booklet); N 1s at 405.52 eV in NH3 gas (as given by Jana and Herbert, 2023); C 1s at 290.84 eV in CH4 gas (as given by Wang and Chong, 2025); Cu 2p3/2 at 932.7 eV from the Fermi level in copper (as given by the X-Ray Data Booklet).", "known_errors": "Our lab check was on faces of metals, clean and with atoms or small molecules. r²SCAN missed 19 measured shifts of the substrate's own top atoms by 0.07 eV on average, or 20% of their mean size (RPBE by 0.06 eV and PBEsol by 0.06 eV), and by 0.1 at most, and had the right sign in 15 of the 15 of 0.2 eV or more. It missed 34 binding energies by 0.20 eV on average, or 0.05% (RPBE by 0.26 eV and PBEsol by 0.27 eV), and by 0.7 at most. In a change of those from one species or surface to another it missed by 0.29 eV, or 23% of the changes' mean size. That met our own marks. It had no case like this one, with such a species on this sort of substrate, so these values' errors may be larger. The scale of As is set in a metallic crystal, and carries over to other materials less well. On such scales r²SCAN's binding energies of gases were off from measurements by -0.1 to +0.1 eV for Sn, -1.2 to -0.3 eV for Ti, -1.1 to -0.3 eV for Cr, +0.3 to +0.4 eV for Fe and +0.2 to +0.9 eV for Co (at most 0.3%), and no other element was tested. A distance between such a line and another element's has that error too, and shifts between like compounds should be surer. On the molecules by which we chose the PAW files, r²SCAN's shifts differed on average from those of all-electron PySCF, whose whole core relaxes, by 0.07 eV for As (3%; 3 molecules; 0.03 eV in the final-state part alone), 0.04 eV for N (1%; 8 molecules; 0.02 eV in the final-state part alone), 0.05 eV for C (1%; 10 molecules; 0.03 eV in the final-state part alone) and 0.09 eV for Cu (16%; 3 molecules; 0.10 eV in the final-state part alone). In tests on Al, Cu or Ru, a line moved by 0.02 eV on average and 0.07 at most with the holes twice as far apart, at the same coverage (6 holes, in PBEsol); by 0.01 eV on average and 0.02 at most with a finer k-mesh (6 holes, in PBEsol); by 0.04 eV on average and 0.14 at most with a cutoff of 600 eV and exact projectors (6 holes, in r²SCAN). At the top of a tall species the holes' distance moved one by 0.11 eV. No thicker slab of a metal was tested. No shift of a surface species from a free molecule was checked against measurements, and such a one also has the error of the face's vacuum level. The lines are for this coverage, and include the field of the species in the other cells. In three PBEsol tests outside metals, a quarter of the coverage moved a line by 0.14 to 0.37 eV, or 14 to 27% of the species' change to the vacuum level. A line also depends on its structure: bonds 0.02 Å shorter moved one molecule's Hf 4f by 0.22 eV.", "substrate": {"about": "Its own lines are of a hole in a supercell of 64 atoms of the bulk crystal, at the slab's calculated lattice. The scales' crystals have lattices of their own, so even a pure metal's line can differ a little from the one that sets its scale.", "binding_energy_eV": {"Cu 2p3/2": {"r²SCAN": 932.8, "RPBE": 932.81, "PBEsol": 932.81}}, "clean_face's_work_function_eV": {"r²SCAN": 4.85, "RPBE": 4.61, "PBEsol": 4.92}, "work_function_with_the_species_in_r²SCAN_eV": 3.12}, "lines": [{"line": "As 3d5/2", "atom": "As1", "which_is": "As in As(NMe2)3, bonded to 3 N, and to Cu of the surface", "atoms_like_it_with_itself": 1, "bond_lengths_ang": {"N": [1.83, 1.88, 1.97], "surface Cu": [2.34]}, "height_over_the_clean_face's_outermost_heavy_atom_ang": 2.4, "binding_energy_eV": {"r²SCAN": 43.21, "RPBE": 43.15, "PBEsol": 43.03}, "shifts": [{"from": "free As(NMe2)3's As bonded to 3 N", "eV": {"r²SCAN": -0.05, "RPBE": -0.24, "PBEsol": -0.06}, "initial-state_part_in_r²SCAN_eV": 2.48, "final-state_part_in_r²SCAN_eV": -2.53}], "in_r²SCAN": {"bader_charge_without_and_with_the_hole_e": [1.36, 1.09], "species'_gain_of_bader_electrons_with_the_hole": 0.81, "correction_for_the_hole's_images_already_included_eV": -0.02}}, {"line": "N 1s", "atom": "N2", "which_is": "N in As(NMe2)3, bonded to 2 C and As, and to Cu of the surface", "atoms_like_it_with_itself": 1, "bond_lengths_ang": {"C": [1.47, 1.47], "As": [1.97], "surface Cu": [2.19]}, "height_over_the_clean_face's_outermost_heavy_atom_ang": 2.4, "binding_energy_eV": {"r²SCAN": 398.99, "RPBE": 398.98, "PBEsol": 399.06}, "shifts": [{"from": "free As(NMe2)3's N bonded to 2 C and As", "eV": {"r²SCAN": 0.21, "RPBE": 0.03, "PBEsol": 0.2}, "initial-state_part_in_r²SCAN_eV": 2.58, "final-state_part_in_r²SCAN_eV": -2.37}], "in_r²SCAN": {"bader_charge_without_and_with_the_hole_e": [-1.18, -1.15], "species'_gain_of_bader_electrons_with_the_hole": 0.6, "correction_for_the_hole's_images_already_included_eV": -0.03}}, {"line": "C 1s", "atom": "C3", "which_is": "C in As(NMe2)3, bonded to 3 H and N", "atoms_like_it_with_itself": 6, "bond_lengths_ang": {"H": [1.1, 1.1, 1.1], "N": [1.44]}, "height_over_the_clean_face's_outermost_heavy_atom_ang": 3.2, "doubt": "With a hole in every cell the work function is under 2 eV, so the species probably draws too many electrons. In one such test, putting the holes twice as far apart cut those by 30%, and the line by 0.11 eV.", "binding_energy_eV": {"r²SCAN": 285.79, "RPBE": 285.76, "PBEsol": 285.65}, "shifts": [{"from": "free As(NMe2)3's C bonded to 3 H and N", "eV": {"r²SCAN": -0.29, "RPBE": -0.48, "PBEsol": -0.35}, "initial-state_part_in_r²SCAN_eV": 1.67, "final-state_part_in_r²SCAN_eV": -1.96}], "in_r²SCAN": {"bader_charge_without_and_with_the_hole_e": [0.38, -0.77], "species'_gain_of_bader_electrons_with_the_hole": 0.51, "range_of_the_like_atoms'_initial-state_shifts_from_this_one_eV": [-0.08, 0.21], "correction_for_the_hole's_images_already_included_eV": -0.07}}, {"line": "N 1s", "atom": "N4", "which_is": "N in As(NMe2)3, bonded to 2 C and As", "atoms_like_it_with_itself": 2, "bond_lengths_ang": {"C": [1.44, 1.45], "As": [1.83]}, "height_over_the_clean_face's_outermost_heavy_atom_ang": 3.6, "doubt": "With a hole in every cell the work function is under 2 eV, so the species probably draws too many electrons. In one such test, putting the holes twice as far apart cut those by 30%, and the line by 0.11 eV.", "binding_energy_eV": {"r²SCAN": 398.94, "RPBE": 398.9, "PBEsol": 398.98}, "shifts": [{"from": "free As(NMe2)3's N bonded to 2 C and As", "eV": {"r²SCAN": 0.13, "RPBE": -0.07, "PBEsol": 0.09}, "initial-state_part_in_r²SCAN_eV": 2.01, "final-state_part_in_r²SCAN_eV": -1.88}], "in_r²SCAN": {"bader_charge_without_and_with_the_hole_e": [-1.28, -1.17], "species'_gain_of_bader_electrons_with_the_hole": 0.62, "range_of_the_like_atoms'_initial-state_shifts_from_this_one_eV": [0.0, 0.06], "correction_for_the_hole's_images_already_included_eV": -0.09}}, {"line": "Cu 2p3/2", "atom": "Cu5", "which_is": "surface Cu bonded to 9 Cu, and to N of the species", "atoms_like_it_with_itself": 1, "bond_lengths_ang": {"Cu": "2.51 to 2.62", "species N": [2.19]}, "height_over_the_clean_face's_outermost_heavy_atom_ang": 0.2, "binding_energy_eV": {"r²SCAN": 932.5, "RPBE": 932.5, "PBEsol": 932.49}, "shifts": [{"from": "the substrate's own line", "eV": {"r²SCAN": -0.31, "RPBE": -0.31, "PBEsol": -0.32}, "initial-state_part_in_r²SCAN_eV": -0.29, "final-state_part_in_r²SCAN_eV": -0.02}], "in_r²SCAN": {"bader_charge_without_and_with_the_hole_e": [0.15, 0.65], "correction_for_the_hole's_images_already_included_eV": 0.0}}, {"line": "Cu 2p3/2", "atom": "Cu6", "which_is": "surface Cu bonded to 9 Cu, and to As of the species", "atoms_like_it_with_itself": 1, "bond_lengths_ang": {"Cu": "2.51 to 2.60", "species As": [2.34]}, "height_over_the_clean_face's_outermost_heavy_atom_ang": 0.1, "binding_energy_eV": {"r²SCAN": 933.07, "RPBE": 933.07, "PBEsol": 933.06}, "shifts": [{"from": "the substrate's own line", "eV": {"r²SCAN": 0.27, "RPBE": 0.26, "PBEsol": 0.25}, "initial-state_part_in_r²SCAN_eV": 0.38, "final-state_part_in_r²SCAN_eV": -0.11}], "in_r²SCAN": {"bader_charge_without_and_with_the_hole_e": [-0.02, 0.48], "correction_for_the_hole's_images_already_included_eV": 0.0}}], "agreement_of_the_functionals": {"shifts_whose_sign_they_agree_on": 3, "shifts_whose_sign_they_disagree_on": 0, "other_shifts_within_0.1_eV_of_zero_in_one_or_more": 3, "their_mean_span": "0.13 eV, or 63% of the shifts' mean size"}, "clean_face's_top_atoms'_binding_energies_in_r²SCAN_eV": ["Cu bonded to 9 Cu, 0.0 Å deep: 932.48", "Cu bonded to 12 Cu, 2.0 Å deep: 932.77"], "structure": {"about": "In Å, with z along the outward normal. The atoms with lines are numbered, and the rest of the species and the slab's nearest atoms follow.", "cell_ang": [[10.07, 0.0, 0.0], [-5.035, 8.721, 0.0], [0.0, 0.0, 22.0]], "atoms": ["As1 0.00 0.00 0.00", "N2 -1.96 0.21 0.00", "C3 1.24 2.44 0.87", "N4 0.58 1.21 1.24", "Cu5 -2.12 0.15 -2.19", "Cu6 0.48 0.14 -2.29", "C -2.30 1.55 0.52", "C -2.79 -0.78 0.69", "H -1.64 2.31 0.11", "H -3.32 1.79 0.19", "H -2.26 1.58 1.61", "H -2.49 -0.91 1.74", "H -2.76 -1.74 0.17", "H -3.83 -0.43 0.65", "C -0.20 -2.78 0.69", "N 0.25 -1.48 1.14", "C 1.66 -1.59 1.55", "H -0.34 -3.43 1.56", "H -1.15 -2.73 0.15", "H 0.52 -3.27 0.01", "H 2.30 -1.93 0.72", "H 2.03 -0.64 1.92", "H 1.71 -2.33 2.35", "C 0.18 1.15 2.63", "H -0.36 0.23 2.83", "H 1.07 1.17 3.28", "H -0.45 2.01 2.90", "H 2.09 2.62 1.52", "H 1.62 2.38 -0.16", "H 0.56 3.31 0.91", "Cu 1.71 2.34 -2.40", "Cu 2.98 0.15 -2.37", "Cu -4.62 0.15 -2.39", "Cu 1.72 -2.05 -2.39", "Cu -0.81 0.85 -4.35", "Cu -3.35 -2.05 -2.40", "Cu 1.70 0.86 -4.39", "Cu -3.35 2.35 -2.41", "Cu -0.82 -2.05 -2.42", "Cu 0.46 -1.30 -4.40", "Cu -0.81 2.36 -2.41", "Cu -3.30 0.86 -4.37", "Cu -4.59 4.51 -2.39", "Cu -2.07 -1.29 -4.38", "Cu 2.96 4.51 -2.39", "Cu -4.59 -4.20 -2.38", "Cu 2.96 -4.21 -2.38", "Cu -5.85 2.33 -2.38", "Cu 2.97 -1.31 -4.41"]}, "run_times": ["the ground state of a slab in VASP, in PBEsol and then RPBE and then r²SCAN (92 atoms): 3,257 s on 16 vCPUs (AMD EPYC).", "a core hole of a slab in VASP, in PBEsol and then RPBE and then r²SCAN, 6 runs (92 atoms): 2,388 to 3,091 s each on 16 vCPUs (AMD EPYC)."]}